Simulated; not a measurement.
{"formula": "LiBiW2O8", "space_group": "P2/c", "property": "refractive index and optical absorption", "method": {"name": "r²SCAN with spin–orbit coupling, by independent particles, with the shift that would give HSE06's gap without the coupling, and without excitons, local fields or phonons", "program": "dft", "known_error": "In our tests it missed 15 measured gaps of compounds of Tl, Pb or Bi by 0.4 eV on average, mostly too low, and eight refractive indices were 4% too high."}, "notes": ["Each transition is smeared by 0.1 eV, which limits how well an onset is placed.", "The onsets share the error of HSE06's gap. In our tests on 25 oxides of early transition metals to which it gave 2 to 4 eV, HSE06 missed the measured gap, mostly an edge of absorption, by 0.4 eV on average, and was usually too wide.", "The remaining notes are on the crystal's structure and ground state.", "With spin–orbit coupling a gap in r²SCAN is usually too narrow, so it needn't be nearer the real one than the gap without."], "structure": {"cell": {"a": 4.976, "b": 6.103, "c": 11.054, "beta": 114.48}, "sites": [["Li", "2e", 0, 0.2657, 0.25], ["Bi", "2f", 0.5, 0.8264, 0.25], ["W", "4g", 0.2681, 0.3274, 0.0189], ["O", "4g", 0.1518, 0.3975, 0.5955], ["O", "4g", 0.2225, 0.1487, 0.1364], ["O", "4g", 0.2754, 0.1403, 0.8956], ["O", "4g", 0.3455, 0.4115, 0.3909]], "relaxed_in": "r²SCAN", "starting_structure": "a calculated one from the Materials Project"}, "values": {"refractive_index_at_long_wavelengths": 2.28, "electronic_permittivity": 5.21, "refractive_index_at_589_nm": 2.39, "refractive_index_at_589_nm_by_polarisation": {"at 4° from a": 2.32, "along b": 2.34, "nearly perpendicular to the ab plane": 2.51}, "birefringence_at_long_wavelengths": 0.148, "birefringence_at_589_nm": 0.188, "abbe_number": 15, "onset_of_direct_absorption_at_1_per_μm_eV": 3.15, "onset_above_band_gap_eV": 0.18, "onset_of_direct_absorption_at_10_per_μm_eV": 3.74, "direct_absorption_at_589_nm_per_μm": 0, "efficiency_of_an_ideal_solar_cell_0.5_μm_thick_by_direct_absorption_percent": 2.8}, "ground_state": {"method": "r²SCAN", "program": "dft", "energy_above_hull_meV_per_atom": 0, "magnetic_order": "none"}, "notes_on_the_results": {"notes": ["Every transition is moved up by 0.75 eV, which without the coupling would make the least direct gap 3.43 eV, as in HSE06. The coupling narrows r²SCAN's least direct gap by 0.32 eV, to 2.36 eV, which the shift makes 3.12 eV. It narrows r²SCAN's band gap by 0.38 eV, and the same change turns the 3.34 eV in HSE06 into 2.96 eV.", "Some polarisation reaches 1 per μm at 3.12 eV, and at 3.34 eV all of them do, a spread of 0.22 eV. The first polarisation lies nearly perpendicular to the ab plane and the last at 3° from a, 89° apart.", "Up to 10 eV, the mean ε₂, smoothed by 0.1 eV, has a peak of 6.8 at 5.8 eV.", "Sunlight (AM1.5G) offers 2.1 mA/cm² above the band gap of 2.96 eV, of which a film 500 nm thick on a mirror, with no reflection at its front, absorbs 1.2 by direct transitions. With only the radiative loss of a perfect absorber with that gap, a film's efficiency would be 2.8%.", "Without the coupling, by the same functional and shift, absorption would reach 1 per μm at 3.50 eV, which is 0.16 eV above its band gap of 3.34 eV; the spread between polarisations would be 0.48 eV; the index at 589 nm would be 2.34; the Abbe number would be 18.7; a film's efficiency would be 1.2%.", "The remaining notes are on the crystal's structure and ground state.", "Without spin–orbit coupling, a wide gap in r²SCAN of an oxide of Bi is typically within about 10% of the measured edge of absorption."]}, "run_times": {"this_property": ["r²SCAN single point (24 atoms, 36 k-points): 7 s on 4 vCPUs (AMD EPYC 9R45).", "HSE06 single point with band energies (24 atoms, 36 k-points, bands at 7 k-points): 41 s on 16 vCPUs (Intel Xeon 6975P-C).", "r²SCAN+SOC single point with band energies (24 atoms, 36 k-points, with a search for the band edges over many further k-points): 32 s on 16 vCPUs (Intel Xeon).", "r²SCAN+SOC single point with independent-particle optics (24 atoms, 96 k-points, 768-point k-mesh for the optics, 364 bands): 20 min on 16 vCPUs (Intel Xeon).", "r²SCAN single point with independent-particle optics (24 atoms, 96 k-points, 768-point k-mesh for the optics, 182 bands): 97 s on 16 vCPUs (Intel Xeon).", "r²SCAN single point with independent-particle optics (24 atoms, 48 k-points, 24-point k-mesh for the optics, 182 bands, k·p interpolation between the k-points): 98 s on 4 vCPUs (Intel Xeon).", "Together these used 6.1 vCPU-hours."]}}